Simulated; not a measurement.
{"formula": "Sr5Mg4Al", "space_group": "P4/mmm", "property": "relaxed structure and formation energy", "method": {"name": "r²SCAN", "program": "dft", "known_error": "On alloys and other crystals with few anions or none in our tests, it missed measured formation enthalpies by 0.05 eV per atom and volumes by 1.5% on average. Its competing phases and elements may have used any of our builds. Put on one zero, their energies agreed within 0.13 meV per atom in nine of ten, but about one magnetic run in fifty ended in another state."}, "notes": ["A learned potential took the relaxation's first steps, and DFT finished it. No distortion of lower symmetry was looked for, except any that an order of spins or orbitals brings, so the crystal may be unstable against one.", "The hull is built from a list of measured and predicted phases of these elements, in the same method. Most of those were relaxed by a learned potential and then loosely by DFT, which in a few left the potential's cell as it was.", "The states at the Fermi level are averaged over about 0.1 eV.", "A label such as Sr1 counts that element's sites, in the structure's order.", "The formation energy is relative to fcc Sr (ferromagnetic in r²SCAN, unlike the real metal; the moments lower that metal by about 8 meV per Sr atom), hcp Mg and fcc Al.", "Our list of phases has no other structure of this formula, so none was compared."], "structure": {"cell": {"a": 4.1, "c": 21.16}, "sites": [["Sr", "1a", 0, 0, 0], ["Sr", "2g", 0, 0, 0.2056], ["Sr", "2g", 0, 0, 0.4105], ["Mg", "2h", 0.5, 0.5, 0.1023], ["Mg", "2h", 0.5, 0.5, 0.3082], ["Al", "1d", 0.5, 0.5, 0.5]], "relaxed_in": "r²SCAN", "before_relaxation": {"source": "a calculated one from the Alexandria database", "space_group": "P4/mmm", "cell": {"a": 4.1, "c": 20.972}, "sites": [["Sr", "1a", 0, 0, 0], ["Sr", "2g", 0, 0, 0.2053], ["Sr", "2g", 0, 0, 0.4107], ["Mg", "2h", 0.5, 0.5, 0.1022], ["Mg", "2h", 0.5, 0.5, 0.3086], ["Al", "1d", 0.5, 0.5, 0.5]]}}, "values": {"formation_energy_eV_per_atom": -0.061, "energy_above_hull_meV_per_atom": 58, "cohesive_energy_eV_per_atom": 2.0, "band_gap_eV": 0.0, "states_at_fermi_level_per_eV_per_atom": 0.81, "unenhanced_sommerfeld_coefficient_mJ_per_K2_per_mol_of_atoms": 1.91, "density_g_per_cm3": 2.62, "volume_Å3_per_atom": 35.57, "magnetic_order": "none", "dimensions_of_bonding": 3, "is_polar": false, "nearest_neighbours_Å": {"Sr–Al": 3.46, "Sr–Mg": 3.62}, "neighbours": {"Sr1": "8 Mg at 3.62 Å and 4 Sr at 4.10 Å", "Sr2": "8 Mg (4 at 3.62 and 4 at 3.63 Å) and 4 Sr at 4.10 Å", "Sr3": "4 Al at 3.46 Å, 4 Mg at 3.62 Å and 5 Sr (1 at 3.79 and 4 at 4.10 Å)", "Mg1": "8 Sr (4 at 3.62 and 4 at 3.63 Å)", "Mg2": "8 Sr at 3.62 Å", "Al": "8 Sr at 3.46 Å [cube]"}, "lowest_mixture_of_other_formulas": [{"formula": "SrMg2", "space_group": "P6_3/mmc", "share_of_atoms": 0.6, "formation_energy_eV_per_atom": -0.111, "structure_is_from": "the Materials Project"}, {"formula": "Sr8Al7", "space_group": "P2_13", "share_of_atoms": 0.214, "formation_energy_eV_per_atom": -0.244, "structure_is_from": "the Materials Project"}, {"formula": "Sr", "share_of_atoms": 0.186}], "energy_above_that_mixture_meV_per_atom": 58}, "notes_on_the_results": {"notes": ["No lower state came from starting with parallel or opposed spins. The first, coarse run had moments, which died in the relaxation."]}, "run_times": {"relaxation_and_ground_state": ["The learned potential PET-MAD, first guess at the structure, which DFT may not use (10 atoms): 11 s on 4 vCPUs (AMD EPYC).", "r²SCAN single point, 8 runs (10 atoms): from 8 s (100 k-points, light settings) to 33 s (98 k-points, spin-polarised, light settings) on 4 vCPUs (AMD EPYC), summing to 2.6 min.", "r²SCAN single point, 2 runs (20 atoms, spin-polarised, light settings): 9 s (49 k-points) and 12 s (50 k-points) on 16 vCPUs (AMD EPYC).", "r²SCAN relaxation, 3 runs (10 atoms): from 13 s (288 k-points, 4 steps) to 24 s (128 k-points, spin-polarised, 5 steps) on 16 vCPUs (AMD EPYC), summing to 57 s.", "r²SCAN single point with band energies (10 atoms, 128 k-points, bands at 77 k-points): 10 s on 16 vCPUs (AMD EPYC).", "Together these used 34 vCPU-minutes."]}}